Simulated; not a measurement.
{"formula": "SiTe2", "space_group": "P-3m1", "property": "core-level shift in X-ray photoemission", "of": {"line": "Si 2p", "reference": "silicon, in space group 227"}, "method": {"name": "r²SCAN without spin–orbit coupling, with a core electron lifted to the Fermi level on one atom in a supercell of 54 atoms, and the valence electrons relaxed (ΔSCF). Our own script subtracts the reference crystal's result", "program": "VASP 6.6.1, with our DFT code and pydefect 0.10.1 for a charged supercell's images", "known_error": "In our tests on 43 lines of metals it missed the measured shifts by 0.3 eV on average, and Pd's and Pt's in intermetallics were about 0.6 too high."}, "notes": ["The reference is counted from its valence band's top, so the shift is higher than it would be from its Fermi level, by up to its gap. The reference's hole is corrected for its periodic images, and that is subtracted with it.", "A positive shift is a higher binding energy than the reference's. The initial-state part is from the level's depth in the ground state, and the screening part is positive where the hole is screened less well than in the reference. Satellites, vibrations and surfaces are left out.", "The level's depth is from the crystal's own cell, and the screening part from two runs of the supercell with the same settings, with the hole and without. There the hole's atom is a species of its own, and the others may have softer PAW files.", "The reference was calculated at its measured structure.", "The remaining notes are on the crystal's structure and ground state.", "A real form can lie above another if it is made at high pressure or temperature. DFT can also misrank two forms, as r²SCAN puts rutile above anatase, and hcp Co above bcc."], "values": {"binding_energy_from_the_fermi_level_eV": 99.64, "binding_energy_shift_eV": 0.85, "initial_state_part_eV": 1.54, "screening_part_eV": -0.69, "counted_from": "the Fermi level", "reference_counted_from": "the valence band's top"}, "structure": {"cell": {"a": 3.788, "c": 6.74}, "sites": [["Si", "1a", 0, 0, 0], ["Te", "2d", "1/3", "2/3", 0.2386]], "relaxed_in": "r²SCAN+rVV10", "starting_structure": "a calculated one from the Materials Project"}, "ground_state": {"method": "r²SCAN+rVV10", "program": "our DFT code", "energy_above_hull_meV_per_atom": 121, "magnetic_order": "none"}, "notes_on_the_results": {"notes": ["The remaining notes are on the crystal's structure and ground state.", "The crystal lies 121 meV per atom above another structure of this formula, one built by analogy with a form of SiS₂, in space group P2_1/c, whose strongest bonds, judged by their lengths, form a three-dimensional network."]}, "run_times": {"this_property": ["Our DFT code, r²SCAN DFPT permittivity and Born charges with their ground state (2 atoms, 9×9×9 k-mesh, further k-points of its own for the field's response): 3 s on 4 vCPUs (AMD EPYC).", "pydefect, image-charge correction: 2 s on 4 vCPUs (AMD EPYC).", "Its runs, timed or not, include those on its reference."]}}